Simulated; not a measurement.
{"formula": "KLi2OsBr8", "space_group": "P-1", "property": "effective masses", "method": {"name": "r²SCAN+rVV10 without spin–orbit coupling or phonons, as the bare bands' conductivity masses, averaged over each edge's carriers at 300 K", "program": "The DFT code and BoltzTraP2 26.3.1"}, "notes": ["A carrier's mass is the harmonic mean over directions.", "The distance to the next band is the least at one k-point, among the states within 0.1 eV of the edge.", "Spin–orbit coupling on its heavy atoms can change the masses markedly.", "The moments are held in their order, which a real crystal may have lost at 300 K. Another order, even of nearly the same energy, can halve or double a heavy mass.", "The remaining notes are on the crystal's structure and ground state.", "Without a U, the gap in r²SCAN+rVV10 of a compound with moments on an open d shell can be several times too narrow.", "With spin–orbit coupling a gap in r²SCAN+rVV10 is usually too narrow, so it needn't be nearer the real one than the gap without.", "The magnetic orders were compared without spin–orbit coupling, which is strong on Os, and can change which is lowest.", "r²SCAN+rVV10 can choose the wrong magnetic order, or give one to a crystal that really has none."], "caution": "Some of these results are doubtful; see the notes after them.", "structure": {"cell": {"a": 6.346, "b": 6.859, "c": 9.118, "alpha": 115.53, "beta": 94.73, "gamma": 95.94}, "sites": [["K", "1a", 0, 0, 0], ["Li", "2i", 0.3968, 0.3286, 0.828], ["Os", "1b", 0, 0, 0.5], ["Br", "2i", 0.0493, 0.7075, 0.2272], ["Br", "2i", 0.1797, 0.8109, 0.6375], ["Br", "2i", 0.3426, 0.2136, 0.5125], ["Br", "2i", 0.4696, 0.2855, 0.079]], "relaxed_in": "r²SCAN+rVV10", "starting_structure": "a calculated one from the Alexandria database"}, "values": {"electron_mass_mₑ": 18, "electron_masses_by_direction_mₑ": {"at 18° from the normal to the ab plane": 11, "at 15° from [110]": 18, "at 16° from [1−11]": 40}, "electron_density_of_states_mass_mₑ": 9.3, "effective_density_of_conduction_states_at_300_K_per_cm3": 7.2e+20, "distance_to_the_next_conduction_band_of_its_spin_eV": 0.0, "hole_mass_mₑ": 3.3, "hole_masses_by_direction_mₑ": {"at 14° from b": 1.4, "at 14° from the normal to the bc plane": 8.6, "at 5° from the normal to the ab plane": 17}, "hole_density_of_states_mass_mₑ": 4.0, "effective_density_of_valence_states_at_300_K_per_cm3": 2e+20, "distance_to_the_next_valence_band_of_its_spin_eV": 0.06}, "ground_state": {"method": "r²SCAN+rVV10", "program": "dft", "energy_above_hull_meV_per_atom": 73, "magnetic_order": "antiferromagnetic"}, "notes_on_the_results": {"notes": ["The gap of these bands, 0.55 eV, is well under HSE06's, 1.15, so their edges may be other states than the real ones, or have other shapes.", "The magnetic cell is twice as large as the crystal's primitive cell. That folds the bands, so the next band can be the same one, brought from another wavevector.", "The remaining notes are on the crystal's structure and ground state.", "Started from a learned potential's guess instead, DFT relaxes the crystal into another form, with space group P-1 and 28.44 Å³ per atom, which is 14 meV per atom lower, and which the energy above the hull doesn't count."], "on_the_method": {"known_error": "We have no test on magnets or on bands as narrow as its electrons' and holes', whose masses depend strongly on the functional, and whose real carriers often hop as small polarons."}}, "run_times": {"this_property": ["r²SCAN+rVV10 single point with band energies, 5 runs (24 atoms, 72 k-points, spin-polarised): from 61 s (bands at 42 k-points) to 2.8 min (bands at 320 k-points) on 16 vCPUs (Intel Xeon), summing to 12 min.", "BoltzTraP2, band interpolation and Boltzmann transport (24 atoms, 18 bands, 565 irreducible k-points): 11 s on 4 vCPUs (AMD EPYC).", "Together these used 3.2 vCPU-hours."]}}